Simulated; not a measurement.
{"formula": "BaAu2GeSe2S2", "space_group": "C2", "property": "electric field gradients and quadrupole couplings", "method": {"name": "r²SCAN+rVV10", "program": "dft", "known_error": "These runs use's own PAW data, which differ from the ground state's."}, "notes": ["The gradients are for atoms at rest. Vzz is the tensor's principal value of largest size. A coupling is the size of eQVzz/h, for the isotope's tabulated quadrupole moment Q (Stone, IAEA, INDC(NDS)-0833, 2021).", "Spin–orbit coupling is left out, which can move the gradients at and beside Au. In our tests it moved some heavy elements' by next to nothing, and Bi's in Bi₂Se₃ by over half."], "caution": "Some of these results are doubtful; see the notes after them.", "structure": {"cell": {"a": 11.365, "b": 6.527, "c": 7.835, "beta": 134.06}, "sites": [["Ba", "2a", 0, 0, 0], ["Au", "4c", 0.1785, 0.01, 0.669], ["Ge", "2b", 0, 0.4956, 0.5], ["Se", "4c", 0.1701, 0.7068, 0.8442], ["S", "4c", 0.1604, 0.3089, 0.489]], "relaxed_in": "r²SCAN+rVV10", "starting_structure": "a calculated one from the Open Quantum Materials Database"}, "values": {"sites": {"Ba": {"Vzz_1e21_V_per_m2": -7.14, "asymmetry": 0.65, "isotope": "137Ba", "quadrupole_coupling_size_MHz": 40.7, "highest_NQR_line_MHz": 21.7}, "Au": {"Vzz_1e21_V_per_m2": -42.6, "asymmetry": 0.06, "Vzz_axis": "along its bonds to S and Se", "isotope": "197Au", "quadrupole_coupling_size_MHz": 563, "highest_NQR_line_MHz": 282}, "Ge": {"Vzz_1e21_V_per_m2": 1.1, "asymmetry": 0.86, "isotope": "73Ge", "quadrupole_coupling_size_MHz": 5.21, "highest_NQR_line_MHz": 0.814}, "Se": {"Vzz_1e21_V_per_m2": -28.9, "asymmetry": 0.86}, "S": {"Vzz_1e21_V_per_m2": -12.7, "asymmetry": 0.9, "isotope": "33S", "quadrupole_coupling_size_MHz": 21.3, "highest_NQR_line_MHz": 12.0}}}, "ground_state": {"method": "r²SCAN+rVV10", "program": "dft", "energy_above_hull_meV_per_atom": 31, "magnetic_order": "none"}, "notes_on_the_results": {"notes": ["Among the atoms of Au, Vzz lies along 2 different directions.", "By Löwdin's projections in the DFT code, Au's d orbitals hold 9.71 electrons, and dxy + dx²−y² − (dxz + dyz)/2 − dz² is +0.19, with z along the axis of Vzz. These counts move charge from anions to cations, so they compare only between sites with like neighbours, and to about 0.03 electron. A positive imbalance makes Vzz more positive, but uneven p orbitals, which aren't counted, often outweigh it.", "The gradient at Au is less sure than the known error says. Those of linear gold(I) were 11 to 38% too small, and those of square-planar gold(III) up to 1.9 mm/s off, most of all where the measured one is near zero.", "Where the asymmetry is near 1, Vzz's sign and axis say little.", "The remaining notes are on the crystal's structure and ground state.", "At its size, the gap in r²SCAN+rVV10 is typically 20 to 40% too narrow, by our tests, and can be under half the real one."]}, "run_times": {"this_property": ["r²SCAN+rVV10 single point with electric field gradients (8 atoms, 192 k-points): 15 s on 4 vCPUs (Intel Xeon).", "r²SCAN+rVV10 single point (8 atoms, 192 k-points): 57 s on 4 vCPUs (AMD EPYC).", "Together these used 4.8 vCPU-minutes."]}}